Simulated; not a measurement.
{"formula": "HfSnO4", "space_group": "Cmmm", "property": "vacancy", "of": {"defect": "Hf vacancy", "charge": 0}, "method": {"name": "r²SCAN supercell, relaxed in a fixed cell", "program": "dft", "known_error": "In 25 pure metals the vacancy's energy was 0.3 eV from the measured one on average and up to 1.1 eV off, and five vacancies other than O's in compounds with a gap were 0.2 to 1.1 eV too low; no alloy or metallic compound was checked, and of magnetic compounds only two oxides, whose O vacancies were 0.3 and 0.9 eV too high."}, "notes": ["Those differ slightly, which adds to the error of any difference between the runs, and can by itself fail a check.", "It is in a supercell of 96 atoms that repeats every 11.6 Å.", "In the compound the chemical potential of Hf is at most its element's, and wherever it is lower, the vacancy costs less by as much.", "Only the neutral defect was calculated, though in a crystal with a gap a charged one may cost less.", "The values leave out spin–orbit coupling.", "The remaining notes are on the crystal's structure and ground state.", "The gap in r²SCAN is typically 20 to 30% too narrow, by our tests."], "caution": "Some of these results are doubtful; see the notes after them.", "structure": {"cell": {"a": 6.779, "b": 6.831, "c": 3.201}, "sites": [["Hf", "2a", 0, 0, 0], ["Sn", "2c", 0.5, 0, 0.5], ["O", "4h", 0.1957, 0, 0.5], ["O", "4i", 0, 0.3062, 0]], "relaxed_in": "r²SCAN", "starting_structure": "a calculated one, made by putting other elements into a structure from the Materials Project or the Crystallography Open Database and relaxing it with the learned potential PET-OMat"}, "values": {"formation_energy_with_its_atom_put_in_its_element_eV": 17.55, "the_same_with_no_atom_moved_eV": 19.43, "element_as": "hcp Hf (space group P6_3/mmc)", "change_of_net_moment_muB": 2.0}, "ground_state": {"method": "r²SCAN", "program": "dft", "energy_above_hull_meV_per_atom": 26, "magnetic_order": "none"}, "notes_on_the_results": {"notes": ["Relaxing moves the nearest atoms: 6 O by between 1.13 Å inwards and 0.23 Å outwards. That counts only the distance from the site, and the whole move is up to 1.70 Å. The distances that shorten by 0.4 Å or more, to under 3.6 Å, are 1 O–O from 2.95 to 1.25 Å, 1 Hf–O from 3.82 to 3.08 Å, 1 O–Sn from 4.29 to 3.21 Å, 1 O–Sn from 4.29 to 3.45 Å, 1 O–O from 2.95 to 2.28 Å, 1 O–O from 4.18 to 2.82 Å and 2 more, which may include new bonds.", "The crystal's gap in r²SCAN is 3.05 eV, and the vacancy leaves 2.0 empty states in it, about 1.4 eV above the valence band. Its filled levels lie up to about 0.3 eV above the valence band.", "Many real oxides, nitrides and halides trap a hole on one or two anions beside a cation's vacancy, and a functional without exact exchange tends to spread it. So such a vacancy's empty levels may lie much deeper in the gap, and nothing here shows that it is a shallow acceptor.", "A learned potential (PET-OMat) gave DFT its first guess. It also pushed the atoms around this vacancy to look for other minima, and the lowest that it reached in that way led DFT to a higher form. Seven further starting structures for DFT had a new bond or two between the vacancy's anions, or one anion moved into the empty site. Those gave no clearly lower form. Each guess in which two O had paired was also relaxed with spin on them from its first step. That gave the lowest form. Such a search can miss a still lower form. Also relaxed: the same site from a starting structure with an anion in the empty site, 0.06 eV higher (its largest move is O's 1.98 Å, its shortest new contact is O–O at 1.42 Å and its highest filled level lies about 0.6 eV above the valence band); the same site from a pushed guess, 0.17 eV higher (its largest move is O's 1.69 Å, its shortest new contact is O–O at 1.46 Å and its highest filled level lies about 0.6 eV above the valence band); the same site from a starting structure with bonded anions, 0.28 eV higher (its largest move is O's 1.81 Å, its shortest new contact is O–O at 1.41 Å and its highest filled level lies about 0.4 eV above the valence band); the same site from a starting structure with bonded anions, 0.81 eV higher; the same site from a starting structure with bonded anions, 0.89 eV higher; the same site from its first guess, 1.16 eV higher; the same site from a starting structure with bonded anions, 1.69 eV higher; the same site from a starting structure with bonded anions, 4.37 eV higher. Part of that comparison is only on the relaxation's coarser k-points."]}, "run_times": {"this_property": ["The learned potential PET-OMat, relaxations of a supercell with a vacancy (95 atoms, 1 defect position): 71 s on 16 vCPUs (AMD EPYC).", "r²SCAN relaxation in a fixed cell, 12 runs (95 atoms, 4 k-points): from 55 s (6 steps) to 6.0 min (17 steps) on 4 vCPUs, summing to 41 min.", "r²SCAN single point, 17 runs: from 3 s (6 atoms, 64 k-points) to 4.2 min (95 atoms, 4 k-points, spin-polarised) on 4 vCPUs, summing to 27 min.", "r²SCAN single point, 3 runs (95 atoms, 4 k-points, spin-polarised): 23 to 43 s each on 16 vCPUs, summing to 95 s.", "r²SCAN single point, 3 runs (95 atoms): from 5 s (4 k-points, spin-polarised) to 5 s (16 k-points) on one H100 GPU, summing to 14 s.", "r²SCAN single point, 2 runs (95 atoms, 4 k-points, spin-polarised): 14 to 15 s each on one H100 GPU.", "r²SCAN single point, 3 runs (95 atoms, 4 k-points, spin-polarised): 3.0 to 4.8 min each on 16 vCPUs, summing to 12 min.", "r²SCAN relaxation in a fixed cell, 2 runs (95 atoms, 4 k-points, spin-polarised, 17 steps): 3.5 to 10 min each on 16 vCPUs (Intel Xeon).", "r²SCAN relaxation in a fixed cell (96 atoms, 4 k-points, 5 steps): 4.0 min on 4 vCPUs (Intel Xeon).", "r²SCAN single point, 4 runs (95 atoms, 4 k-points, spin-polarised): 1.7 to 24 min each on 4 vCPUs (Intel Xeon), summing to 35 min.", "r²SCAN single point (95 atoms, 16 k-points, spin-polarised): 1.7 min on 16 vCPUs (Intel Xeon).", "Together these used 15 vCPU-hours and 43 s of an H100.", "Its runs, timed or not, include those on the perfect crystal, but not any shared ones behind its element's energy."]}}